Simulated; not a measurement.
{"formula": "Sr6YAl(BO3)6", "space_group": "R-3", "property": "infrared spectrum", "method": {"name": "r²SCAN, from the harmonic vibrations at Γ and the Born charges", "program": "dft", "known_error": "In our tests of r²SCAN on 200 measured infrared and Raman lines of 41 crystals, half of the frequencies were within 1.6% and nine in ten within 7%, soft ones worst, but no intensity was compared with a measurement."}, "notes": ["By symmetry, the optical modes are 15Ag + 15Eg, seen in Raman spectra alone; and 16Au + 16Eu, seen in infrared spectra alone.", "Only a few kinds of bond are examined in naming a mode's motion, so it may also stretch others.", "The lines are at their harmonic, transverse frequencies. Stability away from Γ wasn't calculated. Intensities are areas, averaged over directions and for a mole of the formula as it's written. A relative one has the largest as 100, and is null where symmetry forbids the line. Brackets give the direction of the field that is absorbed. Only the main shares of the kinetic energy are given.", "The remaining notes are on the crystal's structure and ground state.", "The gap in r²SCAN is typically 20 to 30% too narrow, by our tests."], "structure": {"cell": {"a": 12.164, "c": 9.089}, "sites": [["Sr", "18f", 0.042, 0.4725, 0.3045], ["Y", "3a", 0, 0, 0], ["Al", "3b", 0, 0, 0.5], ["B", "18f", 0.0573, 0.1901, 0.244], ["O", "18f", 0.0088, 0.2633, 0.195], ["O", "18f", 0.0312, 0.8701, 0.151], ["O", "18f", 0.0413, 0.1494, 0.3884]], "relaxed_in": "r²SCAN", "starting_structure": "a calculated one from the Materials Cloud three-dimensional crystals database, as copied in the data set Massive Atomic Diversity"}, "values": {"infrared_active_lines": 32, "strongest_line_cm-1": 1220, "its_intensity_km_per_mol": 5709, "total_intensity_km_per_mol": 23338, "highest_polar_longitudinal_frequency_cm-1": 1355, "lines": [{"frequency_cm-1": 96, "symmetry": "Ag", "relative_intensity": null, "raman_active": true, "kinetic_energy": "Sr 87%"}, {"frequency_cm-1": 101, "symmetry": "Au (∥ c)", "relative_intensity": 1, "raman_active": false, "kinetic_energy": "Sr 87%"}, {"frequency_cm-1": 105, "symmetry": "Eg", "relative_intensity": null, "raman_active": true, "kinetic_energy": "Sr 96%"}, {"frequency_cm-1": 106, "symmetry": "Eu (⊥ c)", "relative_intensity": 2, "raman_active": false, "kinetic_energy": "Sr 82%"}, {"frequency_cm-1": 117, "symmetry": "Ag", "relative_intensity": null, "raman_active": true, "kinetic_energy": "Sr 79%, O 20%"}, {"frequency_cm-1": 118, "symmetry": "Eu (⊥ c)", "relative_intensity": 2, "raman_active": false, "kinetic_energy": "Sr 69%, Y 20%"}, {"frequency_cm-1": 125, "symmetry": "Au (∥ c)", "relative_intensity": 3, "raman_active": false, "kinetic_energy": "Sr 44%, O 30%, Y 21%"}, {"frequency_cm-1": 137, "symmetry": "Eg", "relative_intensity": null, "raman_active": true, "kinetic_energy": "Sr 93%"}, {"frequency_cm-1": 145, "symmetry": "Ag", "relative_intensity": null, "raman_active": true, "kinetic_energy": "Sr 93%"}, {"frequency_cm-1": 162, "symmetry": "Ag", "relative_intensity": null, "raman_active": true, "kinetic_energy": "O 76%, Sr 15%", "motion": "shifts BO₃ groups"}, {"frequency_cm-1": 166, "symmetry": "Eu (⊥ c)", "relative_intensity": 13, "raman_active": false, "kinetic_energy": "O 39%, Y 30%, Sr 20%"}, {"frequency_cm-1": 169, "symmetry": "Au (∥ c)", "relative_intensity": 0, "raman_active": false, "kinetic_energy": "Sr 57%, O 18%, Y 18%"}, {"frequency_cm-1": 174, "symmetry": "Eg", "relative_intensity": null, "raman_active": true, "kinetic_energy": "Sr 91%"}, {"frequency_cm-1": 181, "symmetry": "Au (∥ c)", "relative_intensity": 4, "raman_active": false, "kinetic_energy": "O 52%, Sr 30%"}, {"frequency_cm-1": 195, "symmetry": "Eu (⊥ c)", "relative_intensity": 3, "raman_active": false, "kinetic_energy": "O 52%, Sr 31%"}, {"frequency_cm-1": 201, "symmetry": "Eg", "relative_intensity": null, "raman_active": true, "kinetic_energy": "O 82%", "motion": "shifts BO₃ groups"}, {"frequency_cm-1": 206, "symmetry": "Eu (⊥ c)", "relative_intensity": 25, "raman_active": false, "kinetic_energy": "O 65%, Sr 26%"}, {"frequency_cm-1": 217, "symmetry": "Ag", "relative_intensity": null, "raman_active": true, "kinetic_energy": "O 81%, Sr 15%"}, {"frequency_cm-1": 218, "symmetry": "Au (∥ c)", "relative_intensity": 9, "raman_active": false, "kinetic_energy": "O 66%"}, {"frequency_cm-1": 219, "symmetry": "Eg", "relative_intensity": null, "raman_active": true, "kinetic_energy": "O 90%", "motion": "turns BO₃ groups"}, {"frequency_cm-1": 227, "symmetry": "Eu (⊥ c)", "relative_intensity": 4, "raman_active": false, "kinetic_energy": "O 76%"}, {"frequency_cm-1": 234, "symmetry": "Eg", "relative_intensity": null, "raman_active": true, "kinetic_energy": "O 92%", "motion": "turns BO₃ groups"}, {"frequency_cm-1": 238, "symmetry": "Ag", "relative_intensity": null, "raman_active": true, "kinetic_energy": "O 86%"}, {"frequency_cm-1": 247, "symmetry": "Au (∥ c)", "relative_intensity": 1, "raman_active": false, "kinetic_energy": "O 76%"}, {"frequency_cm-1": 261, "symmetry": "Eg", "relative_intensity": null, "raman_active": true, "kinetic_energy": "O 81%", "motion": "shifts BO₃ groups"}, {"frequency_cm-1": 263, "symmetry": "Eu (⊥ c)", "relative_intensity": 4, "raman_active": false, "kinetic_energy": "O 89%", "motion": "turns BO₃ groups"}, {"frequency_cm-1": 292, "symmetry": "Au (∥ c)", "relative_intensity": 4, "raman_active": false, "kinetic_energy": "O 82%"}, {"frequency_cm-1": 301, "symmetry": "Ag", "relative_intensity": null, "raman_active": true, "kinetic_energy": "O 82%", "motion": "shifts BO₃ groups"}, {"frequency_cm-1": 324, "symmetry": "Eu (⊥ c)", "relative_intensity": 2, "raman_active": false, "kinetic_energy": "O 81%", "motion": "shifts BO₃ groups"}, {"frequency_cm-1": 326, "symmetry": "Eg", "relative_intensity": null, "raman_active": true, "kinetic_energy": "O 87%", "motion": "shifts BO₃ groups"}, {"frequency_cm-1": 345, "symmetry": "Ag", "relative_intensity": null, "raman_active": true, "kinetic_energy": "O 88%"}, {"frequency_cm-1": 346, "symmetry": "Au (∥ c)", "relative_intensity": 2, "raman_active": false, "kinetic_energy": "O 82%"}, {"frequency_cm-1": 346, "symmetry": "Eu (⊥ c)", "relative_intensity": 10, "raman_active": false, "kinetic_energy": "O 81%", "motion": "turns BO₃ groups"}, {"frequency_cm-1": 354, "symmetry": "Eg", "relative_intensity": null, "raman_active": true, "kinetic_energy": "O 95%", "motion": "turns BO₃ groups"}, {"frequency_cm-1": 373, "symmetry": "Au (∥ c)", "relative_intensity": 15, "raman_active": false, "kinetic_energy": "O 77%", "motion": "turns BO₃ groups"}, {"frequency_cm-1": 400, "symmetry": "Au (∥ c)", "relative_intensity": 13, "raman_active": false, "kinetic_energy": "Al 65%, O 31%"}, {"frequency_cm-1": 437, "symmetry": "Ag", "relative_intensity": null, "raman_active": true, "kinetic_energy": "O 88%", "motion": "turns BO₃ groups"}, {"frequency_cm-1": 443, "symmetry": "Eu (⊥ c)", "relative_intensity": 18, "raman_active": false, "kinetic_energy": "Al 74%, O 21%", "motion": "stretches Al–O"}, {"frequency_cm-1": 587, "symmetry": "Eg", "relative_intensity": null, "raman_active": true, "kinetic_energy": "O 91%", "motion": "bends BO₃ groups"}, {"frequency_cm-1": 589, "symmetry": "Eu (⊥ c)", "relative_intensity": 4, "raman_active": false, "kinetic_energy": "O 91%", "motion": "bends BO₃ groups"}, {"frequency_cm-1": 596, "symmetry": "Ag", "relative_intensity": null, "raman_active": true, "kinetic_energy": "O 93%", "motion": "bends BO₃ groups"}, {"frequency_cm-1": 597, "symmetry": "Au (∥ c)", "relative_intensity": 0, "raman_active": false, "kinetic_energy": "O 92%", "motion": "bends BO₃ groups"}, {"frequency_cm-1": 608, "symmetry": "Eg", "relative_intensity": null, "raman_active": true, "kinetic_energy": "O 90%", "motion": "bends BO₃ groups"}, {"frequency_cm-1": 608, "symmetry": "Au (∥ c)", "relative_intensity": 0, "raman_active": false, "kinetic_energy": "O 85%", "motion": "bends BO₃ groups"}, {"frequency_cm-1": 617, "symmetry": "Ag", "relative_intensity": null, "raman_active": true, "kinetic_energy": "O 86%", "motion": "bends BO₃ groups"}, {"frequency_cm-1": 628, "symmetry": "Eu (⊥ c)", "relative_intensity": 1, "raman_active": false, "kinetic_energy": "O 86%", "motion": "bends BO₃ groups"}, {"frequency_cm-1": 748, "symmetry": "Eu (⊥ c)", "relative_intensity": 25, "raman_active": false, "kinetic_energy": "B 79%, O 21%", "motion": "bends BO₃ groups"}, {"frequency_cm-1": 754, "symmetry": "Au (∥ c)", "relative_intensity": 3, "raman_active": false, "kinetic_energy": "B 77%, O 22%", "motion": "bends BO₃ groups"}, {"frequency_cm-1": 764, "symmetry": "Eg", "relative_intensity": null, "raman_active": true, "kinetic_energy": "B 77%, O 23%", "motion": "bends BO₃ groups"}, {"frequency_cm-1": 771, "symmetry": "Ag", "relative_intensity": null, "raman_active": true, "kinetic_energy": "B 74%, O 26%", "motion": "bends BO₃ groups"}, {"frequency_cm-1": 930, "symmetry": "Au (∥ c)", "relative_intensity": 0, "raman_active": false, "kinetic_energy": "O 98%", "motion": "stretches B–O symmetrically"}, {"frequency_cm-1": 934, "symmetry": "Eg", "relative_intensity": null, "raman_active": true, "kinetic_energy": "O 99%", "motion": "stretches B–O symmetrically"}, {"frequency_cm-1": 943, "symmetry": "Eu (⊥ c)", "relative_intensity": 0, "raman_active": false, "kinetic_energy": "O 98%", "motion": "stretches B–O symmetrically"}, {"frequency_cm-1": 950, "symmetry": "Ag", "relative_intensity": null, "raman_active": true, "kinetic_energy": "O 98%", "motion": "stretches B–O symmetrically"}, {"frequency_cm-1": 1212, "symmetry": "Eg", "relative_intensity": null, "raman_active": true, "kinetic_energy": "B 75%, O 25%", "motion": "stretches B–O antisymmetrically"}, {"frequency_cm-1": 1220, "symmetry": "Au (∥ c)", "relative_intensity": 100, "raman_active": false, "kinetic_energy": "B 76%, O 23%", "motion": "stretches B–O antisymmetrically"}, {"frequency_cm-1": 1236, "symmetry": "Eu (⊥ c)", "relative_intensity": 69, "raman_active": false, "kinetic_energy": "B 74%, O 26%", "motion": "stretches B–O antisymmetrically"}, {"frequency_cm-1": 1280, "symmetry": "Ag", "relative_intensity": null, "raman_active": true, "kinetic_energy": "B 73%, O 27%", "motion": "stretches B–O antisymmetrically"}, {"frequency_cm-1": 1286, "symmetry": "Eg", "relative_intensity": null, "raman_active": true, "kinetic_energy": "B 73%, O 27%", "motion": "stretches B–O antisymmetrically"}, {"frequency_cm-1": 1304, "symmetry": "Eu (⊥ c)", "relative_intensity": 59, "raman_active": false, "kinetic_energy": "B 72%, O 28%", "motion": "stretches B–O antisymmetrically"}, {"frequency_cm-1": 1307, "symmetry": "Au (∥ c)", "relative_intensity": 12, "raman_active": false, "kinetic_energy": "B 73%, O 26%", "motion": "stretches B–O antisymmetrically"}, {"frequency_cm-1": 1338, "symmetry": "Ag", "relative_intensity": null, "raman_active": true, "kinetic_energy": "B 68%, O 32%", "motion": "stretches B–O antisymmetrically"}]}, "ground_state": {"method": "r²SCAN", "program": "dft", "energy_above_hull_meV_per_atom": 0, "magnetic_order": "none"}, "notes_on_the_results": {"notes": ["The Born charges, as means over directions and each element's atoms, are 2.50 for Sr, 3.74 for Y, 3.19 for Al, 2.01 for B and −1.89 for O. A line's dipole needn't follow from the mean Born charges, since their principal values run from 0.70 to 2.69 for B and from −2.67 to −1.37 for O."]}, "run_times": {"this_property": ["r²SCAN DFPT Γ-point phonons, permittivity and Born charges with their ground state (32 atoms, 3×3×3 k-mesh, further k-points of its own for the field's response): 59 s on 16 vCPUs (AMD EPYC)."]}}